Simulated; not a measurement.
{"material": "amorphous SiO₂/largely crystalline HfO₂ with an oxide layer of 50% Be and 50% Zr", "family": "dipole layers between amorphous silica and largely crystalline hafnia", "design": {"dopant": "Zr", "codopant": "Be", "share": 50}, "added_cations_1e14_per_cm2": {"Be": 3.63, "Zr": 3.63}, "method": "Learned potentials made this structure. NEP89 quenched the two films, and PET-MAD relaxed them, and then, with every mass set to 25 u, melted the middle of the stack at 5000 K, held it at 3200 K for 4.5 ps, cooled it to 1400 K in 9 ps and then to 100 K, and relaxed it. r²SCAN at 500 eV (PAW, Γ point, dipole correction) then relaxed it for up to 12 steps, towards 0.12 eV/Å. Atoms tagged 0 stayed where the potentials put them, and those tagged 2 moved as one body. The undoped stacks' and crystalline oxides' values were calculated beforehand in the DFT code, with the same PAW files. A threshold shift is the vacuum step of a blank, which is the same stack with a layer of HfO₂, less this stack's.", "check_against_measurements": "This method missed its check: for six elements, differences between mean shifts were 0.32 V off, where 0.25 was allowed and predicting no change gives 0.44. That supports a large change's direction, and not its size. The other quantities are unchecked. No measured shift was compared for Be. No measured shift was compared for Zr.", "limits": "There is no silicon channel, gate metal or fixed charge, and the layer was put at the interface by hand. The potentials have no explicit long-range electrostatics. PET-MAD's energies favour large dipoles more than r²SCAN's do, so it probably exaggerates differences between layers. The slab's free faces can set its gap. The melt's height is fixed by an assumed volume for each oxide, which the added thickness mostly repeats.", "note": "This is one small glass. Its step scatters from glass to glass by 0.6 to 1.2 V, depending on the layer, so only the mean of many is a prediction. A state's shares are as the DFT code divides it among the atoms, and another division would give other shares.", "zero_of_the_shifts": "The blank only adds HfO₂ to HfO₂, which should shift nothing, yet its vacuum step lies 0.26 ± 0.05 V from that of the stack with no layer, for an unknown cause. So the zero of these shifts is unsure by about that much, and those from the blank were mostly more negative than the measured ones.", "threshold_shift_of_all_cells_V": {"mean": 0.034, "standard_error": 0.067, "cells": 128, "mean_from_the_stack_with_no_layer": 0.299}, "r2SCAN": {"vacuum_step_hafnia_less_silica_eV": -2.169, "slab_gap_eV": 3.314, "highest_filled_state_shares": {"O": 0.95, "Si": 0.03, "Hf": 0.0, "Be": 0.02, "Zr": 0.0}, "lowest_empty_state_shares": {"O": 0.4, "Si": 0.0, "Hf": 0.58, "Be": 0.0, "Zr": 0.01}, "threshold_shift_V": 0.378, "largest_force_left_eV_per_angstrom": 0.087, "dopants": {"Be": {"effective_coordination_number": 3.1, "oxygen_bond_angstrom": 1.584, "share_of_its_oxygens_on_Si": 0.73, "share_of_its_oxygens_on_Hf": 0.36}, "Zr": {"effective_coordination_number": 4.89, "oxygen_bond_angstrom": 2.05, "share_of_its_oxygens_on_Si": 0.25, "share_of_its_oxygens_on_Hf": 0.62}}, "Si_O_Si_bridges": 41, "oxygens_on_one_Si": 14, "O_O_bonds": 0}, "structure_from_the_learned_potentials": {"cell_angstrom": [10.5, 10.5, 29.0], "elements": "O O Si O Si O Si O O O O Si O Si O O Si O O O O O O Si O O O O Si O O O Si Si Si O O Si O O Si O Si O O Si Si O O Si O Si Si O Si Si O O O O O O O O O O O Si O O Si Si Hf O O Hf O Hf Hf O O O O O O Hf O Hf O O O O O Hf Hf O Hf Hf O O Hf Hf O O Hf Hf Hf O O Hf O Hf O O O O O O Hf Hf O O O Hf O Hf O O O O O O O O O O O O Hf O O O Hf Hf Be O O O O Zr O Be Zr Be Zr O Zr O O O Be O O O", "tags": "11100011000100101010111111001111011110100100110001010000101110011011010122222211221222221121222212211121121121211122221212121121112111112112112111111111111111111111", "positions_angstrom": [[6.559, 5.188, 10.708], [9.948, 4.801, 14.214], [9.344, 3.764, 13.102], [10.055, 2.446, 9.287], [4.059, 4.326, 6.337], [10.076, 6.903, 8.129], [7.274, 7.126, 14.342], [6.804, 0.19, 11.516], [9.13, 8.247, 6.25], [6.52, 6.773, 8.092], [8.006, 0.011, 6.182], [3.681, 7.277, 10.342], [5.602, 4.932, 6.271], [1.937, 6.441, 6.029], [2.031, 7.614, 9.867], [5.473, 0.71, 6.919], [6.647, 5.312, 12.322], [7.048, 4.171, 8.324], [1.117, 6.657, 15.078], [9.766, 10.467, 8.035], [9.094, 0.242, 10.418], [5.108, 7.934, 9.742], [3.636, 5.658, 10.054], [3.556, 1.608, 9.797], [7.369, 2.683, 10.546], [7.819, 4.289, 12.803], [3.003, 5.303, 5.491], [2.064, 6.485, 7.654], [8.101, 9.732, 11.195], [5.586, 2.342, 12.438], [3.24, 2.384, 13.538], [7.069, 6.802, 12.747], [3.913, 1.186, 6.763], [10.049, 6.147, 15.155], [7.491, 4.154, 9.868], [3.98, 10.387, 13.312], [9.203, 2.222, 13.601], [9.46, 9.825, 6.545], [1.179, 4.533, 9.5], [7.665, 1.368, 8.377], [1.809, 9.397, 6.286], [7.801, 8.315, 10.376], [6.841, 5.403, 7.268], [6.835, 9.361, 8.295], [8.774, 9.463, 12.623], [10.342, 3.828, 10.136], [6.793, 7.977, 9.151], [0.389, 10.054, 5.761], [3.007, 0.001, 6.054], [2.836, 0.916, 12.757], [3.948, 2.685, 6.045], [2.832, 4.514, 9.284], [1.074, 7.456, 8.49], [0.328, 6.162, 5.724], [9.141, 1.09, 9.051], [9.542, 6.713, 6.602], [1.665, 1.193, 16.03], [3.537, 4.511, 7.818], [2.843, 0.91, 11.108], [8.88, 7.166, 14.69], [10.321, 3.694, 11.768], [3.166, 1.264, 8.209], [1.465, 8.93, 7.849], [9.012, 4.724, 9.865], [3.796, 7.3, 11.939], [2.218, 7.992, 5.524], [1.404, 0.547, 13.38], [6.208, 1.672, 11.14], [8.254, 5.712, 6.489], [10.151, 10.38, 15.34], [6.946, 0.243, 7.425], [2.37, 5.604, 14.822], [9.885, 8.776, 23.072], [2.881, 2.279, 21.503], [8.13, 4.683, 23.498], [8.134, 0.869, 21.983], [9.879, 2.281, 21.5], [4.632, 0.869, 21.986], [4.612, 5.08, 18.207], [8.107, 1.176, 19.908], [2.881, 7.527, 21.486], [1.133, 9.921, 23.504], [8.147, 8.92, 19.842], [8.136, 9.925, 23.504], [9.883, 4.999, 21.684], [6.384, 8.778, 23.076], [6.382, 10.254, 21.694], [1.134, 6.114, 21.966], [4.587, 3.672, 19.689], [8.0, 3.676, 19.382], [4.63, 9.924, 23.509], [1.005, 1.104, 19.756], [9.888, 7.527, 21.484], [2.883, 3.532, 23.084], [6.382, 3.535, 23.08], [8.131, 2.239, 23.455], [2.95, 2.299, 19.386], [9.881, 3.533, 23.082], [9.884, 10.253, 21.688], [6.582, 1.204, 17.782], [3.078, 2.556, 15.63], [8.08, 4.863, 17.662], [4.634, 2.237, 23.46], [6.345, 6.2, 17.946], [6.415, 7.709, 19.29], [1.133, 0.868, 21.982], [9.875, 2.571, 19.407], [0.958, 6.414, 19.739], [1.133, 7.478, 23.442], [9.872, 7.763, 19.38], [1.133, 4.677, 23.5], [1.263, 4.787, 17.757], [6.538, 5.926, 15.132], [4.755, 1.102, 19.815], [6.383, 5.0, 21.678], [8.136, 7.485, 23.438], [6.378, 2.28, 21.499], [2.885, 4.997, 21.686], [2.831, 7.591, 19.398], [8.134, 6.118, 21.964], [2.83, 6.15, 17.978], [4.634, 4.681, 23.5], [8.369, 6.422, 19.484], [2.882, 8.776, 23.074], [1.35, 3.598, 19.419], [8.164, 10.318, 18.377], [1.128, 2.234, 23.457], [4.653, 6.347, 19.855], [6.599, 9.147, 17.848], [3.15, 3.472, 17.593], [6.385, 7.53, 21.485], [2.882, 0.674, 18.153], [5.023, 3.557, 14.95], [3.225, 3.154, 10.043], [9.952, 3.976, 17.998], [8.069, 3.593, 16.138], [4.636, 7.484, 23.438], [4.484, 8.766, 19.196], [6.325, 2.517, 19.403], [2.883, 10.252, 21.69], [2.567, 5.279, 13.284], [3.854, 5.866, 15.462], [4.633, 6.116, 21.965], [0.9, 0.086, 17.806], [4.694, 3.228, 13.295], [9.723, 1.228, 17.897], [1.781, 4.289, 15.736], [1.441, 8.898, 18.912], [5.121, 5.0, 12.95], [5.233, 9.966, 14.746], [9.841, 5.98, 16.798], [3.737, 5.92, 12.553], [4.767, 10.341, 17.847], [5.16, 5.26, 14.794], [8.8, 0.34, 14.048], [6.05, 3.71, 17.64], [6.486, 2.492, 15.94], [6.988, 0.75, 14.936], [9.758, 9.157, 17.864], [6.657, 8.602, 14.568], [0.96, 0.498, 14.816], [4.612, 1.259, 16.061], [4.282, 9.23, 16.292], [5.151, 1.386, 9.935]]}, "structure_after_r2SCAN": {"cell_angstrom": [10.5, 10.5, 29.0], "elements": "O O Si O Si O Si O O O O Si O Si O O Si O O O O O O Si O O O O Si O O O Si Si Si O O Si O O Si O Si O O Si Si O O Si O Si Si O Si Si O O O O O O O O O O O Si O O Si Si Hf O O Hf O Hf Hf O O O O O O Hf O Hf O O O O O Hf Hf O Hf Hf O O Hf Hf O O Hf Hf Hf O O Hf O Hf O O O O O O Hf Hf O O O Hf O Hf O O O O O O O O O O O O Hf O O O Hf Hf Be O O O O Zr O Be Zr Be Zr O Zr O O O Be O O O", "tags": "11100011000100101010111111001111011110100100110001010000101110011011010122222211221222221121222212211121121121211122221212121121112111112112112111111111111111111111", "positions_angstrom": [[6.564, 5.065, 10.69], [9.922, 4.714, 14.232], [9.375, 3.647, 13.114], [10.055, 2.446, 9.287], [4.059, 4.326, 6.337], [10.076, 6.903, 8.129], [7.323, 6.975, 14.232], [6.858, 0.081, 11.531], [9.13, 8.247, 6.25], [6.52, 6.773, 8.092], [8.006, 0.011, 6.182], [3.692, 7.291, 10.349], [5.602, 4.932, 6.271], [1.937, 6.441, 6.029], [2.047, 7.609, 9.866], [5.473, 0.71, 6.919], [6.7, 5.151, 12.293], [7.048, 4.171, 8.324], [1.13, 6.52, 15.083], [9.766, 10.467, 8.035], [9.116, 0.233, 10.414], [5.121, 7.94, 9.75], [3.651, 5.658, 10.103], [3.586, 1.595, 9.749], [7.38, 2.593, 10.52], [7.824, 4.074, 12.795], [3.003, 5.303, 5.491], [2.064, 6.485, 7.654], [8.166, 9.661, 11.153], [5.676, 2.191, 12.482], [3.187, 2.277, 13.258], [7.263, 6.612, 12.64], [3.913, 1.186, 6.763], [10.058, 6.047, 15.169], [7.519, 4.076, 9.847], [3.939, 10.281, 12.92], [9.356, 2.09, 13.6], [9.46, 9.825, 6.545], [1.247, 4.451, 9.548], [7.665, 1.368, 8.377], [1.809, 9.397, 6.286], [7.853, 8.265, 10.335], [6.841, 5.403, 7.268], [6.835, 9.361, 8.295], [8.901, 9.335, 12.542], [10.375, 3.797, 10.157], [6.793, 7.977, 9.151], [0.389, 10.054, 5.761], [3.007, 0.001, 6.054], [2.758, 0.812, 12.504], [3.948, 2.685, 6.045], [2.894, 4.493, 9.309], [1.074, 7.456, 8.49], [0.328, 6.162, 5.724], [9.141, 1.09, 9.051], [9.542, 6.713, 6.602], [1.718, 0.996, 15.772], [3.537, 4.511, 7.818], [2.668, 0.886, 10.883], [8.888, 7.076, 14.744], [10.354, 3.646, 11.786], [3.166, 1.264, 8.209], [1.465, 8.93, 7.849], [9.032, 4.675, 9.886], [3.834, 7.3, 11.95], [2.218, 7.992, 5.524], [1.354, 0.37, 13.15], [6.252, 1.561, 11.137], [8.254, 5.712, 6.489], [10.403, 9.989, 15.226], [6.946, 0.243, 7.425], [2.371, 5.461, 14.719], [9.825, 8.275, 22.679], [2.821, 1.778, 21.11], [8.07, 4.182, 23.105], [8.074, 0.368, 21.59], [9.82, 1.78, 21.107], [4.572, 0.368, 21.593], [4.558, 4.629, 17.903], [8.042, 0.665, 19.531], [2.822, 7.026, 21.094], [1.073, 9.42, 23.111], [8.109, 8.391, 19.403], [8.076, 9.424, 23.111], [9.824, 4.498, 21.291], [6.324, 8.276, 22.683], [6.322, 9.752, 21.301], [1.075, 5.613, 21.573], [4.535, 3.194, 19.368], [7.971, 3.164, 19.079], [4.57, 9.423, 23.116], [0.948, 0.618, 19.36], [9.828, 7.026, 21.091], [2.824, 3.031, 22.692], [6.323, 3.034, 22.687], [8.071, 1.738, 23.062], [2.874, 1.766, 19.007], [9.822, 3.032, 22.689], [9.825, 9.752, 21.295], [6.532, 0.778, 17.394], [3.057, 2.37, 15.342], [7.996, 4.439, 17.476], [4.574, 1.736, 23.067], [6.285, 5.766, 17.631], [6.326, 7.272, 18.93], [1.073, 0.367, 21.589], [9.837, 2.092, 19.023], [0.894, 5.865, 19.334], [1.073, 6.977, 23.049], [9.795, 7.216, 18.856], [1.074, 4.176, 23.107], [1.186, 4.429, 17.638], [6.548, 5.769, 14.956], [4.695, 0.622, 19.417], [6.323, 4.499, 21.285], [8.076, 6.984, 23.044], [6.318, 1.778, 21.106], [2.825, 4.496, 21.293], [2.775, 7.184, 19.026], [8.074, 5.616, 21.571], [2.815, 5.725, 17.68], [4.575, 4.18, 23.107], [8.264, 5.89, 19.22], [2.823, 8.274, 22.681], [1.27, 3.099, 19.142], [8.087, 9.851, 17.988], [1.069, 1.733, 23.064], [4.599, 5.91, 19.505], [6.505, 8.704, 17.485], [3.095, 3.047, 17.335], [6.325, 7.029, 21.092], [2.817, 0.111, 17.789], [4.97, 3.41, 14.786], [3.428, 3.164, 10.043], [9.902, 3.533, 17.616], [8.01, 3.356, 15.813], [4.577, 6.983, 23.044], [4.4, 8.317, 18.752], [6.258, 2.032, 19.046], [2.823, 9.751, 21.298], [2.548, 5.235, 13.158], [3.868, 5.678, 15.339], [4.574, 5.615, 21.572], [0.793, -0.402, 17.319], [4.68, 3.131, 13.15], [9.647, 0.778, 17.507], [1.793, 4.099, 15.534], [1.309, 8.377, 18.486], [5.13, 4.894, 12.853], [5.265, 9.823, 14.282], [9.845, 5.843, 16.844], [3.732, 5.861, 12.431], [4.719, 9.916, 17.398], [5.162, 5.119, 14.644], [9.025, 0.177, 13.954], [6.047, 3.292, 17.366], [6.474, 2.21, 15.592], [7.152, 0.492, 14.678], [9.659, 8.707, 17.44], [6.667, 8.432, 14.317], [1.118, 0.217, 14.606], [4.618, 1.0, 15.648], [4.283, 8.973, 15.744], [5.148, 1.242, 9.989]]}, "run_times": ["melt and quench of 2 cells with the learned potential PET-MAD, 64 runs (164 atoms): 2,131 to 5,766 s each on 4 vCPUs (AMD EPYC, Intel Xeon).", "r²SCAN relaxation, 128 runs (164 atoms): 101 to 643 s each on 16 vCPUs (AMD EPYC, Intel Xeon).", "HSE06 single point, 4 runs (164 atoms): 531 to 794 s each on 16 vCPUs (AMD EPYC, Intel Xeon)."]}